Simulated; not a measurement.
{"formula": "ZrSi2O6", "space_group": "C2/c", "property": "doping limits", "method": {"name": "r²SCAN supercells of the charged native defects, at one k-point, corrected for their size, and set against HSE06's band edges", "program": "VASP 6.6.1, with our DFT code for the band edges and the permittivity, and pydefect 0.10.1 for the correction", "known_error": "Where two crystals' limits differed by 0.75 eV or more, the one with the lower value had reached the higher measured carrier density in 26 of 26 p-type pairs, mostly against three oxides, and 36 of 47 n-type ones, and in wide gaps the limits can be too hopeful by 0.7 eV or more."}, "notes": ["The limits are from vacancies of Zr, Si and O; interstitial Zr, Si and O; the antisites O on Zr, O on Si, Zr on O and Si on O. Net charges are in brackets, with any spin. With its electrons paired, each is taken at its usual charges, or, if it has none, at growing charges of both signs, up to one that is too great for it, and beyond 4 only as far as its ions' full charges lead. Unpaired electrons are tried where one of those states has a level for them. A listed state needn't be the defect's stable one anywhere in the gap, and at a high charge may include carriers that the host traps beside it. The supercell has 72 atoms, and its images lie 9.9 Å apart. There, at one mean-value k-point, away from Γ, VASP relaxed 109 defect structures with PBEsol, and then, with r²SCAN, each defect's best at each charge that it held. A relaxation stops, often at its first step in the second functional, once it is predicted to gain under 4 meV more in the first or 8 meV in the second, and that gain is counted. One that runs out of steps may have up to 50 meV left. The size correction (after Kumagai and Oba) uses a static permittivity of 6.6 to 8.1 by axis.", "A limit is the Fermi level at which the first of these native defects costs nothing, and says nothing of whether a dopant dissolves or is shallow.", "The remaining notes are on the crystal's structure and ground state.", "The gap in r²SCAN is typically 20 to 30% too narrow, by our tests."], "caution": "Some of these results are doubtful; see the notes after them.", "structure": {"cell": {"a": 9.901, "b": 9.202, "c": 5.373, "beta": 109.2}, "sites": [["Zr", "4e", 0, 0.1175, 0.25], ["Si", "8f", 0.2011, 0.4208, 0.2432], ["O", "8f", 0.1228, 0.0643, 0.6418], ["O", "8f", 0.1447, 0.2553, 0.2124], ["O", "8f", 0.1442, 0.4998, 0.9595]], "relaxed_in": "r²SCAN", "starting_structure": "a calculated one from the Alexandria database"}, "values": {"host_band_gap_eV": 6.79, "p_type_limit_above_valence_band_eV": 1.46, "n_type_limit_below_conduction_band_eV": null, "growth_for_these_limits": "the best for each doping"}, "ground_state": {"method": "r²SCAN", "program": "our DFT code", "energy_above_hull_meV_per_atom": 58, "magnetic_order": "none"}, "notes_on_the_results": {"notes": ["Aligned by the mean electrostatic potential, HSE06's valence-band top lies 0.82 eV below r²SCAN's, and its conduction-band bottom 0.38 eV above r²SCAN's, whose gap is 5.58 eV with the supercell's settings. HSE06 can make a gap this wide too narrow, and both limits too hopeful. In our tests the limits were up to 0.7 eV too hopeful in main-group oxides and nitrides, and the gaps fell shortest in salts, while those of titanates and a tantalate were about right. The chemical potentials are bounded by the crystal's competing phases, calculated in our DFT code with r²SCAN at 0 K, and by O₂ at 1000 K and 1 bar, with free energies from CODATA and the NIST-JANAF tables. Any lower form of its own formula is ignored. These energies put the crystal 58 meV per atom above its competing phases of other formulas, so it is taken as level with them, which narrows the chemical potentials' range or fixes them. No growth is in equilibrium with so unstable a crystal. Its own atoms' chemical potentials are on average 0.06 eV higher than those that are used, and one element's may be many times that, which could shift a limit either way.", "p-type limit: 1.46 eV, counted from the valence-band top into the gap. With the Fermi level there, the O vacancy (2+) costs nothing. This is with chemical potentials, counted from the elements at 0 K, of −9.27 eV for Zr, −6.86 eV for Si and −1.10 eV for O, in equilibrium with O₂ gas at 1000 K and 1 bar, solid SiO₂ from the Materials Project and solid ZrSiO₄ from the Materials Project.", "In that growth, with the Fermi level at the valence-band top, the formation energies, in the order in which the donors would pin it, are −2.93 eV for the O vacancy (2+), −4.85 eV for interstitial Zr (4+), −4.82 eV for Zr on O (6+), −2.01 eV for interstitial Zr (3+, spin 1/2), −2.59 eV for interstitial Si (4+), −2.65 eV for Zr on O (5+, spin 1/2), −1.26 eV for Si on O (5+, spin 1/2), 0.07 eV for interstitial Si (3+, spin 1/2), 0.10 eV for Zr on O (4+), 0.37 eV for Si on O (6+), 0.99 eV for Si on O (4+), 2.89 eV for Zr on O (3+, spin 1/2), 4.50 eV for Si on O (3+, spin 1/2), 2.10 eV for the O vacancy (+, spin 1/2), 6.73 eV for Zr on O (2+, spin 1), 7.17 eV for Si on O (2+), 7.41 eV for O on Si (2+, spin 1), 7.82 eV for O on Si (+, spin 1/2), 8.70 eV for O on Zr (+, spin 1/2), 11.24 eV for Zr on O (+, spin 1/2) and 11.83 eV for Si on O (+, spin 1/2). Where a defect costs more at a greater charge, by these energies it never takes that charge with the Fermi level in the gap. For a lower form of Si on O (6+) there is only a rough estimate from PBEsol, by which it would pin the Fermi level later. Around the O vacancy (2+), one Si atom nearby moves 1.3 Å away from the site, and then has 4 O at 1.59 to 1.76 Å, while one other Si atom moves 0.9 Å away from the site.", "n-type limit: not settled, since the atoms didn't settle around O on Zr (6−), which might pin first. The structures that did settle put it at 0.14 eV or more, counted from the conduction-band bottom into the gap. With the Fermi level at that value, interstitial O (2−) costs nothing. This is with chemical potentials, counted from the elements at 0 K, of −2.40 eV for Zr, 0.00 eV for Si and −4.53 eV for O, in equilibrium with elemental Si, solid SiO₂ from the Materials Project and solid ZrSiO₄ from the Materials Project.", "In that growth, with the Fermi level at the conduction-band bottom, the formation energies, in the order in which the acceptors would pin it, are −0.28 eV for interstitial O (2−), −0.06 eV for the Zr vacancy (4−), 1.22 eV for the Si vacancy (4−), 2.03 eV for O on Si (6−), 2.89 eV for O on Si (7−, spin 1/2), 1.38 eV for Si on O (3−, spin 1/2), 2.20 eV for Si on O (4−), 3.34 eV for O on Si (5−, spin 1/2), 1.36 eV for Si on O (2−), 2.59 eV for the Zr vacancy (3−, spin 1/2), 3.70 eV for the Si vacancy (3−, spin 1/2), 5.15 eV for Zr on O (4−), 5.31 eV for O on Zr (4−), 4.38 eV for Zr on O (3−, spin 1/2), 5.87 eV for O on Si (4−), 4.23 eV for Zr on O (2−), 7.34 eV for O on Zr (3−, spin 1/2), 7.66 eV for O on Si (3−, spin 1/2), 2.62 eV for Si on O (−, spin 1/2), 2.75 eV for interstitial O (−, spin 1/2), 4.81 eV for Zr on O (−, spin 1/2), 9.91 eV for O on Zr (2−), 11.70 eV for O on Si (2−), 14.37 eV for O on Zr (−, spin 1/2) and 14.94 eV for O on Si (−, spin 1/2). Where a defect costs more at a greater charge, by these energies it never takes that charge with the Fermi level in the gap. Interstitial O (2−) has 2 Si at 1.80 to 1.85 Å and 1 Zr at 2.11 Å, and one O atom has moved 1.1 Å away from it.", "O on Zr (2+), O on Si (4+) and O on Si (3+) are left out, since each doesn't hold that charge here, and takes electrons from the valence band or from distant atoms. Whether a defect holds a charge was tested only in PBEsol or r²SCAN, so a state that is left out might be held with the Fermi level between r²SCAN's band edge and HSE06's."]}, "run_times": {"this_property": ["Our DFT code, r²SCAN single point (18 atoms, 45 k-points): 8 s on 4 vCPUs (Intel Xeon 6975P-C).", "Our DFT code, HSE06 single point with band energies (18 atoms, 24 k-points, bands at 3 k-points): 52 s on 16 vCPUs (Intel Xeon).", "Our DFT code, r²SCAN single point with band energies (18 atoms, 90 k-points, bands at 4 k-points): 53 s on 4 vCPUs (AMD EPYC 7R43).", "Our DFT code, r²SCAN DFPT Γ-point phonons, permittivity and Born charges with their ground state (18 atoms, 45 k-points, further k-points of its own for the field's response): 26 s on 16 vCPUs (AMD EPYC).", "pydefect, finite-size charge corrections, 158 runs: 2 to 4 s each on 4 vCPUs (AMD EPYC), summing to 6.3 min.", "Its runs, timed or not, include those on the perfect crystal, and any on an element, but not those behind its hull of competing phases."]}}